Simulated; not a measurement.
{"formula": "Li3Sr2TaN4", "space_group": "Pnnm", "property": "spin–orbit splittings at the band edges", "method": {"name": "r²SCAN with spin–orbit coupling", "program": "dft", "known_error": "In our tests on 11 semiconductors with no atom heavier than tellurium, r²SCAN's split-off energies were typically 5% under the measured ones (in Carrier and Wei, arXiv:cond-mat/0403409), while its gaps are usually too narrow, and its spin splittings have had only one test against measurement (Sakano et al., arXiv:1205.3005)."}, "notes": ["The bands, and so the gap, were made self-consistent with spin–orbit coupling, with no atom moved.", "The crystal has an inversion, which with time reversal keeps every level twofold, so no band's spins are split.", "Coordinates of k are in the reciprocal axes of the conventional cell.", "The remaining notes are on the crystal's structure and ground state.", "The gap in r²SCAN is typically 20 to 30% too narrow, by our tests."], "values": {"r²SCAN_gap_without_the_coupling_eV": 2.55, "r²SCAN_gap_with_the_coupling_eV": 2.55, "valence_top_at": "near k = (0.38, 0, 0)", "conduction_bottom_at": "near k = (0.38, 0, 0)", "valence_spin_splitting_meV": 0, "valence_spin_splitting_coefficient_α_eV_Å": 0, "conduction_spin_splitting_meV": 0, "conduction_spin_splitting_coefficient_α_eV_Å": 0}, "structure": {"cell": {"a": 8.683, "b": 8.973, "c": 6.977}, "sites": [["Li", "4g", 0.2043, 0.422, 0], ["Li", "8h", 0.0205, 0.3661, 0.2388], ["Sr", "4e", 0, 0, 0.2607], ["Sr", "4g", 0.2403, 0.7525, 0], ["Ta", "4g", 0.2864, 0.1373, 0], ["N", "4g", 0.0754, 0.2217, 0], ["N", "4g", 0.4534, 0.2827, 0], ["N", "8h", 0.1975, 0.5193, 0.2653]], "relaxed_in": "r²SCAN", "starting_structure": "a calculated one from the Materials Project"}, "ground_state": {"method": "r²SCAN", "program": "dft", "energy_above_hull_meV_per_atom": 0, "magnetic_order": "none"}, "notes_on_the_results": {"notes": ["Without the coupling, neither edge is a threefold level that lies clear of the other bands, so no split-off energy is given."]}, "run_times": {"this_property": ["r²SCAN+SOC single point with band energies (40 atoms, 16 k-points, with a search for the band edges over many further k-points): 54 s on 16 vCPUs (AMD EPYC)."]}}